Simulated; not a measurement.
{"formula": "Y2O3", "space_group": "C2/m", "property": "quasiparticle band gap", "method": {"name": "G₀W₀ from r²SCAN, without phonons or spin–orbit coupling, but for the values that name the coupling", "program": "dft", "known_error": "In our tests on 25 oxides such as SnO₂, CaO and LaAlO₃, G₀W₀ from r²SCAN missed 12 measured band gaps by 0.4 eV on average, either way, and lay 0.3 above 13 edges of absorption."}, "notes": ["For the gap with spin–orbit coupling, each band edge is moved as the coupling moves it in r²SCAN.", "Excitons absorb light below this gap: by some tens of meV in a covalent semiconductor, by up to several tenths of an eV in an oxide, and by 1 to 4 eV where molecular ions or separate groups, such as NO₂⁻ or VO₄³⁻, hold them.", "The DFT code gives the quasiparticle levels, and our own scripts extrapolate them in plane waves and k-points and interpolate them onto a denser mesh of k-points.", "Coordinates of k are in the reciprocal axes of the conventional cell.", "The remaining notes are on the crystal's structure and ground state.", "A real form can lie above another if it is made at high pressure or temperature. DFT can also misrank two forms, as r²SCAN puts rutile above anatase, and hcp Co above bcc."], "caution": "The crystal's structure or ground state is in some doubt; see the notes after the results.", "structure": {"cell": {"a": 13.947, "b": 3.489, "c": 8.613, "beta": 100.2}, "sites": [["Y", "4i", 0.1353, 0, 0.4875], ["Y", "4i", 0.1906, 0, 0.137], ["Y", "4i", 0.4671, 0, 0.1866], ["O", "2a", 0, 0, 0], ["O", "4i", 0.0291, 0, 0.6569], ["O", "4i", 0.2934, 0, 0.3767], ["O", "4i", 0.3254, 0, 0.0302], ["O", "4i", 0.3724, 0, 0.7177]], "relaxed_in": "r²SCAN", "starting_structure": "a calculated one from the Materials Project"}, "values": {"band_gap_eV": 6.25, "gap_type": "indirect", "valence_top_at": "Γ", "conduction_bottom_at": "zone-boundary point k = (1, 0, 0)", "least_direct_gap_eV": 6.46, "least_direct_gap_at": "near k = (0.82, 0, −0.13)", "numerical_error_eV": 0.09, "quasiparticle_weight_at_valence_top": 0.77, "quasiparticle_weight_at_conduction_bottom": 0.83, "gap_between_the_same_states_in_r²SCAN_eV": 4.59, "gap_between_the_same_states_with_bare_exchange_eV": 14.2, "band_gap_with_spin_orbit_eV": 6.24, "least_direct_gap_with_spin_orbit_eV": 6.46}, "measured": ["Measured on Y2O3 (Ia-3): band gap 5.7 eV.", "Measured on Y2O3 (Ia-3): band gap 5.6 eV (approximate).", "Measured on Y2O3 (cubic, Ia-3): band gap 5.6 eV."], "ground_state": {"method": "r²SCAN", "program": "dft", "energy_above_hull_meV_per_atom": 34, "band_gap_eV": 4.59, "magnetic_order": "none"}, "notes_on_the_results": {"notes": ["On 36 k-points, with the screening and the empty bands cut off at 100 eV, G₀W₀'s gap is an unconverged 5.81 eV. Extrapolating the mesh, from 15 and 36 points, changes that by −0.01 eV. Extrapolating the basis, by runs with harder PAW files and cutoffs of up to 260 eV on a coarser mesh, and by a remainder that is fitted to higher cutoffs in small cells, changes it by +0.44 eV. The numerical error is about ±0.09 eV, mostly from the basis.", "Spin–orbit coupling changes r²SCAN's gap by under 0.02 eV.", "The remaining notes are on the crystal's structure and ground state.", "The crystal lies 34 meV per atom above another structure of this formula, a measured one (COD 1513300) in space group Ia-3."]}, "run_times": {"this_property": ["G₀W₀@r²SCAN quasiparticle energies with their ground state, 4 runs (15 atoms): from 6 s (3 k-points, 528 bands, 100 eV screening cutoff) to 22 s (15 k-points, 528 bands, 100 eV screening cutoff) on 4 vCPUs (AMD EPYC), summing to 61 s.", "G₀W₀@r²SCAN quasiparticle energies with their ground state, 2 runs (15 atoms): 25 s (3 k-points, 2,024 bands, 260 eV screening cutoff) and 41 s (36 k-points, 528 bands, 100 eV screening cutoff) on 16 vCPUs.", "r²SCAN single point with band energies, 2 runs (15 atoms, 60 k-points): 5 s (bands at 1 k-point) and 7 s (bands at 15 k-points) on 4 vCPUs (Intel Xeon).", "r²SCAN+SOC single point with band energies (15 atoms, 60 k-points, with a search for the band edges over many further k-points): 11 s on 16 vCPUs (AMD EPYC).", "Together these used 25 vCPU-minutes."]}}